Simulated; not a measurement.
{"formula": "Mg4Ta2O9", "space_group": "P-3c1", "property": "the gap's shift by zero-point motion and by warming, and its slope", "method": {"name": "the gap with temperature, starting from the crystal as relaxed in r²SCAN", "program": "VASP 6.6.1; our DFT code; the learned potential PET-OMAD; the learned potential PET-MAD", "settings": {"functional": "r2SCAN"}, "run_in": "r²SCAN", "by_quantity": ["band gap: r²SCAN's gap plus its shift to 300 K, by r²SCAN's harmonic phonons, and in part a learned potential's expansion of a structure that it relaxed and DFT didn't", "slope of the gap with temperature, zero-point shift of the gap: r²SCAN's harmonic phonons, and in part a learned potential's expansion of a structure that it relaxed and DFT didn't"], "in_general": "Second-order perturbation theory (Allen, Heine and Cardona, non-adiabatic) shifts the ground state's band edges by PBEsol's or r²SCAN's harmonic phonons, corrected for long polar waves. Thermal expansion comes from a learned potential, which relaxes the crystal itself, and its effect from the ground state's method. Anharmonicity, spin–orbit coupling and excitons are omitted. PBE's zero-point shifts mostly lie within 25% of measured ones (Miglio and others, 2020), and slopes are usually too gentle. A run that names no functional takes r²SCAN where the tool allows that for the crystal, and otherwise PBEsol. In our tests on 15 crystals, r²SCAN's zero-point shifts were 40% over measured ones at the median. PBEsol's shifts are ABINIT's or Quantum ESPRESSO 7.5's, with our own pseudopotentials. r²SCAN's are VASP's, from displaced supercells. Our scripts join the sums and work out α, the expansion, supercells' force constants and, outside ABINIT, the longest waves."}, "values": {"zero-point_shift_of_the_gap_with_r²SCAN's_phonons_in_meV": -710, "shift_of_the_gap_at_300_K_from_the_static_crystal's_with_r²SCAN's_phonons_in_meV": -824, "change_of_the_gap_with_temperature_near_300_K_with_r²SCAN's_phonons_in_meV/K": -0.813, "change_of_the_gap_with_temperature_near_300_K_at_a_fixed_lattice_with_r²SCAN's_phonons_in_meV/K": -0.805, "zero-point_shift_of_the_gap_at_a_fixed_lattice_with_r²SCAN's_phonons_in_meV": -701, "shift_of_the_gap_at_300_K_at_a_fixed_lattice_with_r²SCAN's_phonons_in_meV": -816, "band_gap_at_300_K_with_r²SCAN's_phonons_in_eV": 4.03, "Fröhlich_coupling_α_of_the_more_strongly_coupled_carrier_with_r²SCAN's_phonons": 4.9}, "structure": {"cell": {"a": 5.155, "c": 14.029}, "sites": [["Mg", "4d", "1/3", "2/3", 0.0162], ["Mg", "4d", "1/3", "2/3", 0.3094], ["Ta", "4c", 0, 0, 0.1427], ["O", "6f", 0.2885, 0, 0.25], ["O", "12g", 0.0287, 0.3467, 0.9153]], "relaxed_in": "r²SCAN", "starting_structure": "a measured one from the Crystallography Open Database"}, "notes_on_the_results": {"notes": ["The gap with temperature, by the non-adiabatic theory of Allen, Heine and Cardona in VASP, with r²SCAN's electrons and harmonic phonons in the ground state's own cell. Between the ground state's band edges this calculation has a gap of 4.81 eV.", "At a fixed lattice, zero-point motion moves the valence edge (at K) by +396 meV and the conduction edge (at Γ) by −305, and so the gap by −701. At 300 K these are +474, −342 and −816 meV.", "For comparison, the long-range field of polar phonons alone would bind a hole by 405 meV (α = 4.9, with ⟨√m⟩² = 3.7 electron masses), and an electron by 247 meV (α = 3, with ⟨√m⟩² = 1.4 electron masses). That is Fröhlich's αħω, with ε∞ = 3.6, ε₀ = 11.8 and a mean polar phonon of 84 meV. The Born charges and ε∞ are by perturbation theory in our DFT code, with r²SCAN.", "The phonons' mean energy is 49 meV. The atoms' root mean square displacements along one axis at 0 and 300 K are, in pm: O 5.2 and 7.1; Mg 5.0 and 7.2; Ta 2.7 and 5.6.", "The thermal expansion is by the quasi-harmonic approximation to first order, in the learned potential PET-OMAD, on a structure that the potential relaxed and DFT didn't. Put on the ground state's own cell, it changes the volume by +0.97% at 0 K and +1.41% at 300 K, by which temperature it has changed a by +0.41% and c by +0.57%. In r²SCAN that moves the gap by −8 and −8 meV, with a slope of −0.008 meV/K near 300 K. A second learned potential, PET-MAD, gives its own expansion, likewise of a structure that it relaxed, by which the gap in r²SCAN moves by −10 and −11 meV, with a slope of −0.016 meV/K. Such potentials' expansions are typically 10 to 20% off measurement, and they often err on which axis expands more.", "In all, the gap lies −710 meV from the static crystal's at 0 K, and −824 meV at 300 K. Near 300 K it changes by −0.813 meV/K: −0.805 by vibrations and −0.008 by expansion. With r²SCAN's static gap of 4.85 eV, that leaves 4.03 eV at 300 K.", "The phonons were calculated in one supercell, of 90 atoms and with one wave vector for its electrons, and interpolated to a mesh of 18×18×6, with a correction for longer polar waves. Halving that mesh moves the shifts at 0 and 300 K by 1 and 0 meV, and the slope by 0.02 meV/K. Another valley lies close to the valence edge, and may shift differently. The sum's broadening, of 20 meV, makes the polar phonons' part of the slope a tenth or two too steep. Spin–orbit coupling is left out, which with Ta can change an edge and its shift."], "on_the_method": {"caveats": ["A second learned potential, PET-MAD, gives its own expansion, likewise of a structure that it relaxed, by which the gap in r²SCAN moves by −10 and −11 meV, with a slope of −0.016 meV/K. Such potentials' expansions are typically 10 to 20% off measurement, and they often err on which axis expands more."]}}, "run_times": {"this_calculation": ["Our DFT code, r²SCAN single point (30 atoms, 36 k-points): 4 s on 4 vCPUs (AMD EPYC).", "Our DFT code, r²SCAN single point, 7 runs (30 atoms, 144 k-points): 5 to 8 s each on 16 vCPUs, summing to 49 s.", "Our DFT code, r²SCAN DFPT permittivity and Born charges with their ground state (30 atoms, 36 k-points, 36-point k-mesh for the field's response in a reduced basis): 1.7 min on 16 vCPUs (AMD EPYC).", "The learned potential PET-OMAD, relaxation, and quasi-harmonic phonons in supercells (30-atom unit cell): 7.2 min on 4 vCPUs (AMD EPYC).", "Our DFT code, r²SCAN single point with band energies, 9 runs (30 atoms, 36 k-points): from 6 s to 13 s (both of those: bands at 4 k-points) on 4 vCPUs, summing to 96 s.", "The learned potential PET-MAD, relaxation, and quasi-harmonic phonons in supercells (30-atom unit cell): 9.2 min on 4 vCPUs (AMD EPYC)."]}}